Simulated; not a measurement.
{"formula": "GaAlN2", "space_group": "Pmc2_1", "property": "barrier to an ion's migration", "of": {"ion": "N", "charge": -3, "mechanism": "vacancy", "path": "the easiest that leads in all three directions"}, "method": {"name": "r²SCAN in a supercell, on paths from nudged elastic bands in the learned potential PET-MAD", "program": "The DFT code, with UPET 0.3.1 and ASE 3.30 for the paths"}, "notes": ["The barrier is the least energy, above the lowest form of one isolated vacancy, at which the hops that were found join into one network in three directions. The energy to make the vacancy, its binding to other defects, and zero-point motion are left out.", "The supercell has 64 atoms and repeats every 9.8 Å, with the crystal's lattice held. The vacancy is made by removing N³⁻, against a uniform background charge, so no polaron goes with it. A real vacancy may take a lower charge than that.", "The potential's own values come from structures that the learned potential PET-MAD relaxed and DFT didn't. The potential was trained on r²SCAN, and has no notion of charge.", "An element's sites are numbered in the order in which the structure lists them.", "Fixed settings of the search for hops, unless a run says otherwise: BFGS relaxes the defect's forms to 0.015 eV/Å or for 150 steps, whichever comes first. A band starts with 5 to 9 images between its ends, and has springs of 1 eV/Å² and the improved tangent. FIRE moves it to 0.3 eV/Å or for 25 steps, and then, with its top image climbing and looser limits for the others, to 0.04 eV/Å or for 80 steps. A band that passes a resting place is split there. A top image that hasn't settled is then moved on its own, by BFGS. A hop is given up if its ends relax to other places, if over 0.12 eV/Å is left on its top image, or if an atom jumps over 2.2 Å between images. In a larger cell BFGS relaxes each form and saddle to 0.01 eV/Å or for 110 steps, with a saddle kept from moving along its band. Any band still running 120 minutes into the search is stopped, and so is any relaxation at 180 minutes.", "Fixed settings of DFT's correction of a hop: it takes up to 10 quasi-Newton steps, which start from the potential's force constants and move no atom over 0.2 Å. They end once the next is predicted to change the energy by under 0.02 eV, or 0.06 after the last that is allowed, and that change is added. A saddle whose first forces reach 0.15 eV/Å (rms) is also tested by a step off it, if any step is left.", "The remaining notes are on the crystal's structure and ground state.", "The gap in r²SCAN is typically 20 to 30% too narrow, by our tests."], "caution": "Some of these results are doubtful; see the notes after them.", "structure": {"cell": {"a": 3.145, "b": 5.438, "c": 5.093}, "sites": [["Ga", "2a", 0, 0.1683, 0], ["Al", "2b", 0.5, 0.3342, 0.4995], ["N", "2a", 0, 0.1734, 0.385], ["N", "2b", 0.5, 0.3404, 0.8712]], "relaxed_in": "r²SCAN", "starting_structure": "an ordered model of a disordered alloy, made by putting other elements into a structure from the Materials Project or the Crystallography Open Database and relaxing it with the learned potential PET-OMat"}, "values": {"barrier_in_all_three_directions_eV": 3.06, "hops_calculated_in_DFT": [{"between": "N2 and N1", "length_Å": 3.08, "direction": "along ⟨110⟩", "saddle_above_the_lowest_form_eV": 2.84}, {"between": "N2 and N2", "length_Å": 3.08, "direction": "in the bc plane", "saddle_above_the_lowest_form_eV": 2.93}, {"between": "N2 and N1", "length_Å": 3.21, "direction": "along ⟨110⟩", "saddle_above_the_lowest_form_eV": 3.06}, {"between": "N2 and N1", "length_Å": 3.07, "saddle_above_the_lowest_form_eV": 3.31}, {"between": "N1 and N1", "length_Å": 3.17, "direction": "in the bc plane", "saddle_above_the_lowest_form_eV": 3.68}], "energy_above_the_lowest_form_eV": {"N2": 0.0, "N1": 0.2}, "neighbours_of_the_moving_ion": {"at_the_limiting_saddle": "1 Ga at 1.83 Å and 2 Al at 2.14 to 2.27 Å", "nearest_other_atom_there": "Ga at 2.25 Å", "nearest_Ga_there_had_they_not_moved": "1.61 Å", "nearest_Ga_when_it_is_on_its_lattice_site": "2 at 1.95 Å"}, "by_the_learned_potential_alone": {"barrier_in_all_three_directions_without_size_correction_eV": 5.19, "energies_along_the_limiting_hop_without_size_correction_eV": [0.0, 0.97, 2.74, 4.3, 5.19, 4.1, 2.73, 1.09, 0.13], "limiting_hop_bows_by_Å": 0.5}}, "ground_state": {"method": "r²SCAN", "program": "dft", "energy_above_hull_meV_per_atom": 3, "magnetic_order": "none"}, "notes_on_the_results": {"notes": ["As the potential relaxes it in this supercell, without DFT, the vacancy is lowest at N2. It is 0.11 eV higher at N1.", "The barrier isn't corrected for the strain between the defect and its periodic copies, which is often worth 0.1 eV. The potential's correction, from a cell of 256 atoms (14.9 Å), wasn't applied, since the potential is too far from r²SCAN here. By a sum over point charges, the charge's interaction with its copies makes the barrier too high by about 1.8 eV divided by the static permittivity, which wasn't calculated.", "On the potential's vacancy and saddle, r²SCAN found forces of 0.71 eV/Å (rms). Relaxing them in r²SCAN moved atoms by up to 0.48 Å. That took 4 steps for the vacancy and 6 steps for the saddle.", "The easiest path, which crosses the crystal along a, takes 2.78 eV, by a calculation that rests partly on structures which only the potential relaxed.", "The saddle that limits the potential's easiest path in the larger cell lies there at 3.84 eV, against 4.52 eV in the supercell. The potential's own barrier is rough, as any over 3 eV is, since a potential learns few cells that are so squeezed.", "In the supercell the potential has 4.52 eV for the saddle that limits its own easiest path, and on the same structures, with no atom moved, a second potential, PET-OMat, has 3.74 eV.", "The search follows a limited number of forms and hops, and can miss a lower path. Of 12 candidate hops, 8 were followed to a saddle."]}, "run_times": {"this_property": ["The learned potential PET-MAD, relaxations and nudged elastic bands for a vacancy's hops (63 atoms, at least 8 paths, minima and saddles relaxed again with 255 atoms): 9.4 min on 16 vCPUs (AMD EPYC).", "The learned potential PET-MAD, finite-difference Hessian to precondition DFT's steps, 7 runs (63 atoms): 40 to 82 s each on 4 vCPUs, summing to 7.1 min.", "r²SCAN single point, 50 runs (63 atoms, 1 k-point, charged cell): 6 to 21 s each on 4 vCPUs, summing to 11 min.", "Together these used 3.7 vCPU-hours."]}}